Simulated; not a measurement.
{"property": "how strain changes a hop's barrier", "host": "orthorhombic Si2N2O", "formula": "Si2N2O", "defect": "an interstitial Sn", "symbol": "Sn_i", "method": "Plane-wave PAW DFT, in a supercell of 160 sites with one k-point away from Γ, Gaussian smearing of 0.01 eV and no symmetry, at 0 K and without vibrations, dispersion or spin–orbit coupling. The starts are the lowest form and the highest saddle of the lowest path for long-range travel that a search with elastic bands had found in r²SCAN, without strain and with an older build. r²SCAN relaxed the atoms to 0.005 eV/Å without strain, and to 0.01 at each strain of the series. The saddle, to twice those forces, came from a minimum-mode search that tested its curvature and order once but not its ends, and was mostly followed by relaxations across that mode and our own Newton steps along it. HSE06 and PBEsol each moved the atoms again, without strain. Each method has its own lattice and elastic constants, and its cutoff's middle is 570 eV in r²SCAN, 510 eV in HSE06 and 510 eV in PBEsol. Each relaxed cell was searched for lower electronic states. A strained one starts from the unstrained structure and magnetic order, so another form may come lower under strain. Dipoles come from the stress less the perfect supercell's, averaged over the defect's own symmetry. Charged formation energies have Kumagai and Oba's correction, with r²SCAN's static permittivity and its slope in the strain. Their dipoles take the band edge's own slope, in place of the program's estimated offset. A barrier is a plain difference of energies.", "known_error": "This kind missed its check against measurements. The main methods missed five measured migration volumes, all small, by 93% of their mean size on average. Only one was in a host with a gap, germanium, where r²SCAN has the right sign but over twice the size. No saddle's anisotropy was checked. A migration volume can depend on the supercell's size, mostly in oxides and Ge. In r²SCAN a larger supercell changed 13 of 77 migration volumes by over 10% and 0.5 Å³, with a median of 19% among those. Ten of them were among the 32 in oxides, and two among the five in Ge.", "definitions": "Strain and stress are positive in tension. The conventional cell's a lies along x and its b in the plane of x and y, and tensors are listed as xx, yy, zz, yz, xz and xy. The elastic dipole is minus the formation energy's slope in the strain, with the atoms' chemical potentials fixed. The relaxation volume is that energy's slope in the pressure, where 1 Å³ is 6.24 meV/GPa. It's the crystal's change of volume at a fixed number of sites. An atom's listed neighbours are only its nearest, and may leave out bonds that are over about a tenth longer. A charged defect's values depend on where its electrons go, and have the Fermi level tied to the valence band's top unless they name the conduction band. Where a strain splits either edge, dipoles and slopes take its mean. The barrier is the saddle's energy over the lowest form's, which needn't lie beside it, and leaves out the defect's formation. The migration dipole is the saddle's less the mean over the lowest form's orientations, and a positive migration volume means that pressure raises the barrier. Under biaxial strain the crystal is a film on the named plane with a free face, and under uniaxial stress a bar along the named direction with free sides, both by linear elasticity.", "notes": ["This charge needn't be the stable one at a given Fermi level.", "Without strain, one such path runs only along one line, or any equivalent one, and the search found none as low that spreads further."], "host_crystal": {"space_group": "Cmc2_1", "a_b_c_Å": {"r²SCAN": [8.885, 5.501, 4.856], "HSE06": [8.887, 5.506, 4.857], "PBEsol": [8.92, 5.517, 4.864]}, "volume_per_atom_Å3": {"r²SCAN": 11.87, "HSE06": 11.88, "PBEsol": 11.97}, "bulk_modulus_GPa": {"r²SCAN": 134, "HSE06": 143, "PBEsol": 123}, "elastic_constants_in_r²SCAN_GPa": {"C11": 322, "C12": 78, "C13": 51, "C22": 245, "C23": 31, "C33": 338, "C44": 144, "C55": 64, "C66": 79}, "band_gap_eV": {"r²SCAN": 5.63, "HSE06": 6.59, "PBEsol": 4.95}, "gap_under_pressure_meV_per_GPa": {"r²SCAN": 66.4, "HSE06": 57.8, "PBEsol": 64.8}}, "lowest_form": {"charge": 2, "net_spin_μB": 0, "structure_in_r²SCAN": {"point_group_within_0.1_Å": "m", "in_words": "One Sn lies between the sites, with 3 O at 2.44 to 2.59 Å, 2 N at 2.51 to 2.52 Å and 2 N at 2.86 Å.", "nearest_atoms_Å": ["Sn 0.00 0.00 0.00", "O 0.00 2.43 -0.21", "O 0.00 -0.99 2.26", "N 1.97 -1.40 -0.67", "N -1.98 -1.40 -0.67", "O 0.00 -0.91 -2.43", "N -2.44 1.33 -0.68", "N 2.44 1.33 -0.68"]}, "Bader_charges_and_volumes_in_r²SCAN": "Sn +1.38 e and 18.0 Å³; the perfect host's N -2.41 e and 17.5 Å³; the perfect host's O -1.70 e and 17.9 Å³; the perfect host's Si +3.26 e and 3.0 Å³", "elastic_dipole_eV": {"r²SCAN": [1.9, 10.1, 2.5, -0.8, 0.0, 0.0], "HSE06": [1.9, 10.7, 2.9, -0.7, 0.0, 0.0], "PBEsol": [0.3, 8.6, 1.8, -0.7, 0.0, 0.0]}, "relaxation_volume_Å3": {"r²SCAN": 6.7, "HSE06": 6.5, "PBEsol": 5.5}, "relaxation_volume_with_the_Fermi_level_at_the_conduction_band_Å3": {"r²SCAN": 28.0, "HSE06": 25.1, "PBEsol": 26.3}}, "saddle": {"charge": 2, "net_spin_μB": 0, "structure_in_r²SCAN": {"point_group_within_0.1_Å": "m", "in_words": "One Sn lies between the sites, with 1 O at 2.19 Å, 1 O at 2.41 Å and 2 N at 2.56 to 2.57 Å. The host's other largest moves are O by 0.33 Å.", "nearest_atoms_Å": ["Sn 0.00 0.00 0.00", "O 0.00 -1.89 1.10", "O 0.00 1.79 -1.62", "N -2.40 -0.78 0.44", "N 2.40 -0.79 0.45"]}, "Bader_charges_and_volumes_in_r²SCAN": "Sn +1.36 e and 19.3 Å³", "elastic_dipole_eV": {"r²SCAN": [1.2, 14.4, 3.4, -7.3, 0.0, 0.0], "HSE06": [0.9, 14.8, 3.4, -7.2, 0.0, 0.0], "PBEsol": [-0.7, 12.2, 2.3, -6.7, 0.0, 0.0]}, "relaxation_volume_Å3": {"r²SCAN": 8.9, "HSE06": 8.3, "PBEsol": 7.3}, "relaxation_volume_with_the_Fermi_level_at_the_conduction_band_Å3": {"r²SCAN": 30.2, "HSE06": 26.9, "PBEsol": 28.1}}, "hop": {"largest_moves_between_its_ends": "Sn by (0.0, -1.3, -2.4) Å", "barrier_eV": {"r²SCAN": 0.95, "HSE06": 0.96, "PBEsol": 0.92}, "migration_dipole_eV": {"r²SCAN": [-0.8, 4.3, 0.8, -7.3, 0.0, 0.0], "HSE06": [-1.0, 4.1, 0.5, -7.2, 0.0, 0.0], "PBEsol": [-1.0, 3.6, 0.4, -6.7, 0.0, 0.0]}, "migration_volume_Å3": {"r²SCAN": 2.3, "HSE06": 1.8, "PBEsol": 1.8}, "slopes_of_the_barrier": {"meV_per_%_of_biaxial_strain": {"(0 0 1)": {"r²SCAN": -33, "HSE06": -29, "PBEsol": -25}}, "meV_per_%_of_strain_under_uniaxial_stress": {"[1 0 0]": {"r²SCAN": 22, "HSE06": 24, "PBEsol": 21}}}, "classical_rates_with_an_assumed_prefactor_of_1e13_per_s": {"at_400_°C": {"log10_of_hops_per_s": {"r²SCAN": 5.9, "HSE06": 5.8, "PBEsol": 6.1}, "factor_at_1_GPa_of_pressure": {"r²SCAN": 0.78, "HSE06": 0.83, "PBEsol": 0.83}, "range_of_the_methods_in_decades": 0.2}}}, "agreement_of_the_methods": "Each of the defect's volumes and slopes has 3 methods. Of the 7 that aren't close to zero, they agree on every sign, and their range is a median 17% of the largest size.", "series_in_r²SCAN": {"hydrostatic_pressure": {"volume_change_%": [-1.5, 0.0, 1.5], "pressure_GPa": [1.95, 0.0, -2.08], "lowest_form": {"mean_distance_from_Sn_to_its_3_nearest_O_Å": [2.483, 2.499, 2.516]}, "saddle": {"mean_distance_from_Sn_to_its_2_nearest_O_Å": [2.289, 2.299, 2.31]}, "barrier_eV": [0.976, 0.949, 0.92]}, "biaxial_strain_on_(0 0 1)": {"strain_%": [-2.0, -1.0, 0.0, 1.0, 2.0], "stress_GPa": [-6.44, -3.37, 0.0, 3.68, 7.53], "volume_change_per_unit_strain": 1.76, "lowest_form": {"mean_distance_from_Sn_to_its_3_nearest_O_Å": [2.461, 2.48, 2.499, 2.519, 2.537]}, "saddle": {"mean_distance_from_Sn_to_its_2_nearest_O_Å": [2.274, 2.287, 2.299, 2.31, 2.319]}, "barrier_eV": [1.024, 0.984, 0.949, 0.917, 0.887]}, "uniaxial_stress_along_[1 0 0]": {"strain_%": [-1.0, 0.0, 1.0], "stress_GPa": [-2.91, 0.0, 2.94], "volume_change_per_unit_strain": 0.57, "lowest_form": {"mean_distance_from_Sn_to_its_3_nearest_O_Å": [2.496, 2.499, 2.501]}, "saddle": {"mean_distance_from_Sn_to_its_2_nearest_O_Å": [2.3, 2.299, 2.298]}, "barrier_eV": [0.928, 0.949, 0.972]}}, "run_times": ["r²SCAN relaxation and search for lower states of the perfect supercell, in the DFT code (160 atoms): 101 s on 8 vCPUs (AMD EPYC).", "r²SCAN relaxation and search for lower states, in the DFT code (161 atoms): 93 s on 8 vCPUs (AMD EPYC).", "r²SCAN relaxations and searches for lower states under strain of the perfect supercell, in the DFT code, 3 runs (160 atoms): 156 to 574 s each on 8 vCPUs (AMD EPYC).", "r²SCAN relaxations and searches for lower states under strain, in the DFT code (161 atoms): 993 s on 8 vCPUs (AMD EPYC).", "r²SCAN saddle search and search for lower states, in the DFT code (161 atoms): 735 s on 8 vCPUs (AMD EPYC).", "r²SCAN saddle searches and searches for lower states under strain, in the DFT code (161 atoms): 3,423 s on 8 vCPUs (Intel Xeon).", "HSE06 relaxation and search for lower states of the perfect supercell, in the DFT code (160 atoms): 24 s on one H200.", "HSE06 relaxation and search for lower states, in the DFT code (161 atoms): 30 s on one H100.", "HSE06 saddle search and search for lower states, in the DFT code (161 atoms): 37 s on one H100.", "PBEsol relaxation and search for lower states of the perfect supercell, in the DFT code (160 atoms): 53 s on 8 vCPUs (AMD EPYC).", "PBEsol relaxation and search for lower states, in the DFT code (161 atoms): 276 s on 8 vCPUs (Intel Xeon).", "PBEsol saddle search and search for lower states, in the DFT code (161 atoms): 312 s on 8 vCPUs (Intel Xeon)."]}